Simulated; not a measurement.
{"formula": "MgCd3Te4", "space_group": "P-43m", "property": "phonon-limited carrier mobility", "of": {"carriers": "holes"}, "method": {"name": "Iterated Boltzmann equation with all phonons and electron–phonon matrix elements in PBEsol at the structure given, dipoles and quadrupoles included, on bands that our own script fitted to HSE06's, with spin–orbit coupling in the bands but not in the permittivities", "program": "ABINIT 10.8.3, and our DFT code for HSE06's bands", "known_error": "It leaves out defects, dopants and two-phonon scattering, and in our tests on ten mobilities it gave 0.7 to 3.2 times the measured value, and typically 1.7 times."}, "notes": ["The mobility is the ordered model's. Order can split the bands' edges, and scattering by disorder is left out, so the disordered alloy's may be several times lower.", "The remaining notes are on the crystal's structure and ground state.", "The gap in r²SCAN+rVV10 is typically 20 to 30% too narrow, by our tests.", "With spin–orbit coupling a gap in r²SCAN+rVV10 is usually too narrow, so it needn't be nearer the real one than the gap without."], "values": {"drift_mobility_300K_cm2_per_V_s": 75, "weighted_mobility_300K_cm2_per_V_s": 69, "diffusion_coefficient_300K_cm2_per_s": 1.9, "momentum_relaxation_time_300K_fs": 26, "acoustic_branches_share_of_resistance_to_nearest_5_percent": 10, "conductivity_mass_300K_in_electron_masses": 0.62, "density_of_states_mass_of_all_valleys_300K_in_electron_masses": 0.95, "effective_density_of_states_300K_1e19_per_cm3": 2.3, "modelled_seebeck_coefficient_at_1e18_per_cm3_300K_microvolt_per_K": 470, "modelled_highest_power_factor_300K_microwatt_per_cm_K2": 12, "electronic_permittivity": 6.5, "static_permittivity": 9.3, "highest_phonon_energy_meV": 32}, "structure": {"cell": {"a": 6.496}, "sites": [["Mg", "1a", 0, 0, 0], ["Cd", "3c", 0, 0.5, 0.5], ["Te", "4e", 0.2472, 0.2472, 0.2472]], "relaxed_in": "r²SCAN+rVV10", "starting_structure": "an ordered model of a disordered alloy, made by putting other elements into a structure from the Materials Project or the Crystallography Open Database and relaxing it with the learned potential PET-OMat"}, "ground_state": {"method": "r²SCAN+rVV10", "program": "our DFT code", "energy_above_hull_meV_per_atom": 2, "magnetic_order": "none"}, "notes_on_the_results": {"notes": ["The holes lie in one valley at Γ. The band nearest the gap holds 94% of the holes, and the next bands hold the rest.", "The permittivities are PBEsol's, with its gap widened by 0.93 eV, as much as HSE06 widens it between PBEsol's edges. 1/ε∞ − 1/ε₀, together with the polar phonons' energy, sets how strongly those of long wavelength scatter. At shorter wavelengths the scattering keeps more of PBEsol's own screening.", "The Seebeck coefficient and the power factor are from a model with these carriers alone, in which the conductivity is a power of the energy, fitted to the Boltzmann equation's solution. The power factor is the highest within the doping that the model covers, at about 5 × 10¹⁹ per cm³. The model leaves out scattering by dopants, screening by their carriers, and phonon drag. In our tests on 19 samples of seven crystals, within the doping that it covers, the model gave 0.3 to 1.4 times the measured Seebeck coefficients, and typically 0.8 times. It gave 1.2 to 6 times four measured power factors. With a third as many wavevectors the power factor is 11% higher.", "With PBEsol's own bands (conductivity mass 0.67 mₑ) and electronic permittivity (7.7), the mobility would be about the same. With a third as many wavevectors for the carriers, the mobility is 3% higher."]}, "run_times": {"this_property": ["ABINIT, PBEsol search for band valleys with its ground state (8 atoms, bands with spin–orbit coupling): 25 min on 32 vCPUs (AMD EPYC).", "ABINIT, PBEsol DFPT electron–phonon coupling with its ground state and iterative Boltzmann mobilities (8 atoms, 3×3×3 q-mesh, k-meshes up to 32×32×32 near the band edge, bands with spin–orbit coupling): 3.4 h on 60 vCPUs (Intel Xeon)."]}}